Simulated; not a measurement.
{"formula": "Zr3RhPt2ZnIn2", "space_group": "Amm2", "property": "orbital make-up of the electronic states", "method": {"name": "r²SCAN, with Löwdin's projections of the states", "program": "our DFT code", "known_error": "In our tests on 61 crystals, our DFT code and VASP agreed within 0.05 eV on a centre and 1 point on a share nine times in ten, but another choice of orbitals often changes a share by 10 to 60% of itself, and typically moves a centre by 0.1 eV, or by 0.3 for an early metal's d and 0.7 for a metal's p."}, "notes": ["Our DFT code projects the states on free atoms' orbitals, made orthogonal by Löwdin's method, and our own script averages over energy, so counts and shares are approximate.", "A shell's centre is the mean energy of the middle 80% of its filled states, over all its element's atoms, and its marks are the means around their 10% and 90% points. Its count includes its share of the bonds, so a formally empty shell has one too.", "In our tests against measurement (in arXiv:1505.05245 and arXiv:2007.11150), r²SCAN put the d states of Zn and Cd 1.6 to 3.2 eV too high.", "Energies are from the Fermi level, and states are counted down to −12 eV, or −17 for Zr 4d, Zn 3d, In 5s and In 5p. A shell may have gaps between its marks, so its centre is a mean and needn't be a level. Weight in a distant band can pull a mark far out, and the centre too.", "Densities of states are of both spins, and are converged to about 5%, except beside narrow peaks and in dips. Those at the Fermi level are averaged over about 0.1 eV, so beside a steep edge they take in its tail.", "The rest of the states lies in shells that aren't named, such as most elements' outer s, or in no orbital, as between the atoms. Most metals' empty p shells aren't projected on, so their neighbours' counts and shares take in part of that weight.", "These states are calculated without spin–orbit coupling, which would split In 5p and Pt 5d."], "values": {"filled_shells": {"Zr 4d": {"electrons_per_atom": 3.0, "centre_eV": -2.47, "lower_mark_eV": -5.6, "upper_mark_eV": -0.3}, "Rh 4d": {"electrons_per_atom": 8.4, "centre_eV": -2.52, "lower_mark_eV": -4.1, "upper_mark_eV": -1.2}, "Pt 5d": {"electrons_per_atom": 8.9, "centre_eV": -3.94, "lower_mark_eV": -5.0, "upper_mark_eV": -2.5}, "Zn 3d": {"electrons_per_atom": 9.9, "centre_eV": -7.17, "lower_mark_eV": -7.3, "upper_mark_eV": -6.7}, "In 5s": {"electrons_per_atom": 1.1, "centre_eV": -6.23, "lower_mark_eV": -8.3, "upper_mark_eV": -2.2}, "In 5p": {"electrons_per_atom": 2.4, "centre_eV": -2.91, "lower_mark_eV": -6.2, "upper_mark_eV": -0.4}}, "states_at_the_fermi_level_per_eV_per_atom": 0.6, "mean_states_per_eV_per_atom_in_ranges_from_the_fermi_level": {"−1.5 to 0 eV": 0.61, "−0.3 to 0 eV": 0.69, "0 to 0.3 eV": 0.38, "0 to 1.5 eV": 0.53}, "shares_at_the_fermi_level_percent": {"Zr 4d": 46, "In 5p": 19, "Rh 4d": 12, "Pt 5d": 7, "In 5s": 1, "the rest": 15}, "states_at_the_fermi_level_per_eV_per_atom_of_its_element": {"Zr 4d": 0.83, "Rh 4d": 0.64, "Pt 5d": 0.18, "Zn 3d": 0.01, "In 5s": 0.034, "In 5p": 0.51}}, "structure": {"cell": {"a": 3.462, "b": 12.884, "c": 7.502}, "sites": [["Zr", "2a", 0, 0, 0], ["Zr", "4d", 0, 0.1885, 0.3835], ["Rh", "2a", 0, 0, 0.5634], ["Pt", "4e", 0.5, 0.1659, 0.0925], ["Zn", "2b", 0.5, 0, 0.3107], ["In", "4e", 0.5, 0.131, 0.725]], "relaxed_in": "r²SCAN", "starting_structure": "a calculated one from the Open Quantum Materials Database"}, "ground_state": {"method": "r²SCAN", "program": "our DFT code", "energy_above_hull_meV_per_atom": 13, "magnetic_order": "none"}, "notes_on_the_results": {"notes": ["Within 1.5 eV of the Fermi level the density of states, per eV and atom and averaged over about 0.1 eV, is highest (0.95) at +1.40 eV. Within 1.5 eV of the Fermi level it is lowest (0.19) at +1.15 eV."]}, "run_times": {"this_property": ["Our DFT code, r²SCAN single point with density of states (9 atoms, 360 k-points, 1,900-point k-mesh for the density of states): 57 s on 16 vCPUs (AMD EPYC)."]}}